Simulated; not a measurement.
{"formula": "V6MoRu5", "space_group": "Cmmm", "property": "relaxed structure and formation energy", "method": {"name": "r²SCAN", "program": "dft", "known_error": "On magnetic metals in our tests, it missed measured formation enthalpies by 0.08 eV per atom and volumes by 2% on average. Its competing phases and elements may have used any of our builds. Put on one zero, their energies agreed within 0.13 meV per atom in nine of ten, but about one magnetic run in fifty ended in another state."}, "notes": ["A learned potential took the relaxation's first steps, and DFT finished it. No distortion of lower symmetry was looked for, except any that an order of spins or orbitals brings, so the crystal may be unstable against one.", "The hull is built from a list of measured and predicted phases of these elements, in the same method. Most of those were relaxed by a learned potential and then loosely by DFT, which in a few left the potential's cell as it was.", "In our tests the cohesive energies of 22 transition metals missed by 0.4 eV per atom on average, and a compound carries its elements' errors in proportion.", "The states at the Fermi level are averaged over about 0.1 eV.", "A label such as V1 counts that element's sites, in the structure's order.", "The formation energy is relative to bcc V, bcc Mo and hcp Ru.", "Our list of phases has no other structure of this formula, so none was compared.", "r²SCAN can give a metal moments that are too large, or that the real one lacks, and can choose the wrong order."], "structure": {"cell": {"a": 4.241, "b": 12.755, "c": 6.004}, "sites": [["V", "4k", 0, 0, 0.2483], ["V", "8n", 0, 0.3354, 0.2488], ["Mo", "2b", 0.5, 0, 0], ["Ru", "2c", 0.5, 0, 0.5], ["Ru", "4i", 0, 0.1696, 0], ["Ru", "4j", 0, 0.1682, 0.5]], "relaxed_in": "r²SCAN", "before_relaxation": {"source": "a calculated one from the Alexandria database", "space_group": "Cmmm", "cell": {"a": 4.268, "b": 12.834, "c": 6.031}, "sites": [["V", "4k", 0, 0, 0.2466], ["V", "8n", 0, 0.3368, 0.2474], ["Mo", "2b", 0.5, 0, 0], ["Ru", "2c", 0.5, 0, 0.5], ["Ru", "4i", 0, 0.1701, 0], ["Ru", "4j", 0, 0.1687, 0.5]]}}, "values": {"formation_energy_eV_per_atom": -0.315, "energy_above_hull_meV_per_atom": 7, "cohesive_energy_eV_per_atom": 5.74, "band_gap_eV": 0.0, "states_at_fermi_level_per_eV_per_atom": 0.91, "unenhanced_sommerfeld_coefficient_mJ_per_K2_per_mol_of_atoms": 2.15, "density_g_per_cm3": 9.27, "volume_Å3_per_atom": 13.53, "magnetic_order": "ferromagnetic", "kind_of_order_is_decided_in_this_method": true, "net_moment_μB_per_formula_unit": 2.91, "dimensions_of_bonding": 3, "is_polar": false, "nearest_neighbours_Å": {"V–Mo": 2.58, "V–Ru": 2.59}, "neighbours": {"V1": "2 Mo at 2.59 Å, 6 Ru (2 at 2.60, 2 at 2.62 and 2 at 2.63 Å) and 6 V (5 at 2.98 and 1 at 3.02 Å)", "V2": "1 Mo at 2.58 Å, 7 Ru (4 at 2.59, 2 at 2.60 and 1 at 2.61 Å) and 6 V at 2.98 to 3.04 Å", "Mo": "8 V (4 at 2.58 and 4 at 2.59 Å) and 6 Ru (2 at 3.00 and 4 at 3.03 Å)", "Ru1": "8 V (4 at 2.59 and 4 at 2.60 Å), 2 Mo at 3.00 Å and 4 Ru at 3.02 Å", "Ru2": "8 V (6 at 2.59 and 2 at 2.63 Å), 4 Ru (2 at 2.95 and 2 at 3.00 Å) and 2 Mo at 3.03 Å", "Ru3": "8 V (4 at 2.60, 2 at 2.61 and 2 at 2.62 Å) and 6 Ru (2 at 2.98, 2 at 3.00 and 2 at 3.02 Å)"}, "lowest_mixture_of_other_formulas": [{"formula": "V5Ru3", "space_group": "Cmmm", "share_of_atoms": 0.333, "formation_energy_eV_per_atom": -0.367, "structure_is_from": "Alexandria"}, {"formula": "V3Ru5", "space_group": "Pbam", "share_of_atoms": 0.333, "formation_energy_eV_per_atom": -0.29, "structure_is_by_analogy": true}, {"formula": "V2MoRu", "space_group": "Fm-3m", "share_of_atoms": 0.333, "formation_energy_eV_per_atom": -0.309, "structure_is_from": "the Materials Project"}], "energy_above_that_mixture_meV_per_atom": 7}, "run_times": {"relaxation_and_ground_state": ["The learned potential PET-OMat, first guess at the structure, which DFT may not use (12 atoms): 9 s on 4 vCPUs (AMD EPYC).", "r²SCAN single point (12 atoms, 72 k-points, spin-polarised): 29 s on 4 vCPUs (AMD EPYC).", "r²SCAN single point, 12 runs (spin-polarised, light settings): from 26 s (12 atoms, 270 k-points) to 6.5 min (24 atoms, 210 k-points) on 16 vCPUs, summing to 29 min.", "r²SCAN relaxation, 10 runs: from 11 s (12 atoms, 216 k-points, 6 steps) to 3.6 min (24 atoms, 288 k-points, spin-polarised, 5 steps) on 16 vCPUs (AMD EPYC), summing to 11 min.", "r²SCAN single point (12 atoms, 270 k-points, light settings): 13 s on 4 vCPUs (AMD EPYC).", "r²SCAN single point, 19 runs: from 9 s (12 atoms, 270 k-points, spin-polarised, light settings) to 94 s (24 atoms, 288 k-points, spin-polarised) on 16 vCPUs, summing to 9.2 min.", "r²SCAN single point with band energies (12 atoms, 576 k-points, bands at 220 k-points, spin-polarised): 56 s on 16 vCPUs (Intel Xeon).", "Together these used 13 vCPU-hours."]}}